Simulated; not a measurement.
{"formula": "La2Rh12Si7", "space_group": "P-6", "property": "electric field gradients and quadrupole couplings", "method": {"name": "r²SCAN", "program": "dft", "known_error": "In our tests on 74 crystals, 83 quadrupole couplings of various elements lay typically 10% from the measured ones, and within 25% four times in five, though small ones can be far off."}, "notes": ["The gradients are for atoms at rest. Vzz is the tensor's principal value of largest size. A coupling is the size of eQVzz/h, for the isotope's tabulated quadrupole moment Q (Stone, IAEA, INDC(NDS)-0833, 2021). A site's number counts its element's sites in the structure's order."], "caution": "Some of these results are doubtful; see the notes after them.", "structure": {"cell": {"a": 9.758, "c": 3.86}, "sites": [["La", "1a", 0, 0, 0], ["La", "1d", "1/3", "2/3", 0.5], ["Rh", "3j", 0.1094, 0.3986, 0], ["Rh", "3j", 0.3956, 0.2082, 0], ["Rh", "3k", 0.0483, 0.7731, 0.5], ["Rh", "3k", 0.5351, 0.0892, 0.5], ["Si", "1e", "2/3", "1/3", 0], ["Si", "3j", 0.0591, 0.6214, 0], ["Si", "3k", 0.2736, 0.0403, 0.5]], "relaxed_in": "r²SCAN", "starting_structure": "a guess, made by putting other elements into another crystal's structure, and relaxing or resizing it with learned potentials"}, "values": {"sites": {"La1": {"Vzz_1e21_V_per_m2": 1.58, "asymmetry": 0.0, "Vzz_axis": "along c", "isotope": "139La", "quadrupole_coupling_size_MHz": 7.88, "highest_NQR_line_MHz": 1.69}, "La2": {"Vzz_1e21_V_per_m2": -3.4, "asymmetry": 0.0, "Vzz_axis": "along c", "isotope": "139La", "quadrupole_coupling_size_MHz": 17.0, "highest_NQR_line_MHz": 3.63}, "Rh1": {"Vzz_1e21_V_per_m2": -6.43, "asymmetry": 0.21}, "Rh2": {"Vzz_1e21_V_per_m2": 4.76, "asymmetry": 0.33}, "Rh3": {"Vzz_1e21_V_per_m2": -5.46, "asymmetry": 0.07}, "Rh4": {"Vzz_1e21_V_per_m2": -2.96, "asymmetry": 0.61}, "Si1": {"Vzz_1e21_V_per_m2": 4.22, "asymmetry": 0.0}, "Si2": {"Vzz_1e21_V_per_m2": -1.1, "asymmetry": 0.67}, "Si3": {"Vzz_1e21_V_per_m2": -1.32, "asymmetry": 0.64}}}, "ground_state": {"method": "r²SCAN", "program": "dft", "energy_above_hull_meV_per_atom": 0, "magnetic_order": "none"}, "notes_on_the_results": {"notes": ["At La1, a coarser mesh of k-points changes the gradient by 9%.", "At Rh1, Rh2, Rh3, Rh4, Si1, Si2 and Si3, a coarser mesh of k-points may change the gradient by up to a quarter, or by 0.04 × 10²¹ V/m² where it is small."]}, "run_times": {"this_property": ["r²SCAN single point with electric field gradients, 2 runs (21 atoms): 21 s (325 k-points) and 39 s (833 k-points) on 16 vCPUs (AMD EPYC)."]}}